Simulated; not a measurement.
{"formula": "Cr3B7O13F", "space_group": "F-43c", "property": "refractive index and optical absorption", "method": {"name": "r²SCAN+U by independent particles, moved to HSE06's gap, without excitons, local fields, phonons or spin–orbit coupling", "program": "dft", "known_error": "We have no test on magnets, and in our tests on 54 other crystals with direct gaps over 1.2 eV, it missed the refractive index measured below the gap by 3% on average."}, "notes": ["In a magnet one shift for all transitions is crude, and those within an ion's own shell, which colour many such crystals, are missing.", "The onsets share the error of HSE06's gap. In our tests on 44 magnetic insulators of 3d metals, HSE06 missed the measured gap, mostly an edge of absorption, by 0.7 eV on average, and was usually too wide.", "The remaining notes are on the crystal's structure and ground state.", "In our tests on oxides, the gap in r²SCAN with a U missed measured ones by 0.5 eV on average, and was about as often too wide as too narrow.", "r²SCAN+U can choose the wrong magnetic order, or give one to a crystal that really has none."], "caution": "Some of these results are doubtful; see the notes after them.", "values": {"refractive_index_at_long_wavelengths": 1.67, "electronic_permittivity": 2.8, "refractive_index_at_589_nm": 1.69, "abbe_number": 74, "onset_of_direct_absorption_at_1_per_μm_eV": 4.84, "onset_above_band_gap_eV": 0.01, "onset_of_direct_absorption_at_10_per_μm_eV": 6.31, "direct_absorption_at_589_nm_per_μm": 0, "efficiency_of_an_ideal_solar_cell_0.5_μm_thick_by_direct_absorption_percent": 0.0}, "structure": {"cell": {"a": 12.074}, "sites": [["Cr", "24c", 0, 0.25, 0.25], ["B", "24d", 0.25, 0, 0], ["B", "32e", 0.0801, 0.0801, 0.0801], ["O", "8a", 0, 0, 0], ["O", "96h", 0.0188, 0.0969, 0.1799], ["F", "8b", 0.25, 0.25, 0.25]], "relaxed_in": "r²SCAN+U (U = 1 eV on Cr)", "starting_structure": "a calculated one from the Alexandria database"}, "ground_state": {"method": "r²SCAN+U", "program": "dft", "energy_above_hull_meV_per_atom": 7, "magnetic_order": "antiferromagnetic", "kind_of_order_is_decided_in_this_method": false}, "notes_on_the_results": {"notes": ["Every transition is moved up by 1.93 eV, which makes the least direct gap 4.84 eV, as in HSE06. That is also its band gap, to within 0.02 eV.", "The transition across r²SCAN+U's least direct gap, at X, is forbidden or nearly so: its Kane energy 2|p|²/m is under 0.01 eV. No transition at that point up to 3.0 eV higher has a mean Kane energy of 1 eV.", "The polarisations' onsets lie close together: their spread, from where one reaches 1 per μm to where all do, is 0.03 eV.", "Up to 12 eV, the mean ε₂, smoothed by 0.1 eV, has 6 peaks, of which the lowest in energy and the most prominent are 0.56 at 6.4 eV, 2.2 at 10.0 eV, 1.8 at 10.6 eV and 2.1 at 11.7 eV.", "The order of its spins splits polarisations that the given structure makes alike, so the spread of the onsets is unsure, and the birefringence may owe something to that order.", "The remaining notes are on the crystal's structure and ground state.", "The lowest calculated mixture of competing phases rests on the fitted energy of Cr, with which that metal's compounds are usually off by 0.1 eV for each of its atoms, and seldom by over 0.3. Alloys and other metal-rich compounds of Cr are left out in r²SCAN+U, and one of them might lower the mixture.", "The magnetic order is undecided, since the lowest states are too close to rank with confidence.", "The gap depends on the order: in r²SCAN+U and on the same k-points, another state, with a net moment of 4.0 μB per formula unit, has a gap that is 0.36 eV narrower."]}, "run_times": {"this_property": ["HSE06 single point with band energies (48 atoms, 16 k-points, bands at 2 k-points, spin-polarised): 91 s on 16 vCPUs (AMD EPYC).", "r²SCAN+U single point with independent-particle optics (48 atoms, 108 k-points, 289 bands, k·p interpolation between the k-points, spin-polarised): 2.7 min on 16 vCPUs (AMD EPYC).", "r²SCAN+U single point with independent-particle optics (48 atoms, 108 k-points, 1 k-point for the optics, 96 empty bands, spin-polarised): 1.8 min on 16 vCPUs (AMD EPYC).", "Together these used 97 vCPU-minutes."]}}